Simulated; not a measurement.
{"series": "The resistance of grain boundaries in W (bcc): symmetric tilt about [001]", "what_changes": "the tilt angle, which is 0° on (100). A member keeps its usual name, which may be another description of the same boundary.", "about": "These values are gathered from the members' own records, and the series may have further members that aren't given here. A pair of members is compared in the methods that have both. The methods disagree on it if two put it in opposite orders, each by more than any stated margin, and it's otherwise too close to tell if one is within that margin. Signs are counted likewise. A percentage is null where the mean size is within the margin. Agreement between methods doesn't show that they're right.", "quantities": [{"quantity": "the specific resistance at 300 K, in fΩ m²", "methods_and_checks": ["Landauer transmission from plane-wave DFT, in r²SCAN, PBEsol, LAK (the meta-GGA of Lebeda, Aschebrock and Kümmel) and PBEsol+SOC (with spin–orbit coupling), across one flat, ordered boundary that r²SCAN relaxed from potentials' proposals. The resistance leaves out the perfect crystals' ballistic one. This method missed its lab check. As a share of what measured polycrystals show for each boundary crossed, which is itself uncertain by up to twofold, the median resistance of clean coincidence boundaries was about 90% in Al, 20% in Cu and 20% in Ni. Against less certain measurements it was about 50% in Au and 80% in Mo. Aluminium's coherent twin resisted 9 times as much as in its one measurement, in each of two programs. Earlier studies by this method missed too, as real boundaries in bulk metals resisted more than the calculated ones."], "members": [{"member": "Σ85 (13 1 0)[001] symmetric tilt boundary, at 8.8°", "note": "In the transmission's longer slab r²SCAN leaves a force of 0.13 eV/Å on a relaxed atom.", "r²SCAN": 0.399, "PBEsol": 0.372, "LAK": 0.459, "PBEsol+SOC": 0.482}, {"member": "Σ61 (11 1 0)[001] symmetric tilt boundary, at 10.4°", "note": "In the transmission's longer slab r²SCAN leaves a force of 0.13 eV/Å on a relaxed atom.", "r²SCAN": 0.47, "PBEsol": 0.44, "LAK": 0.53, "PBEsol+SOC": 0.559}, {"member": "Σ41 (910)[001] symmetric tilt boundary, at 12.7°", "note": "In the transmission's longer slab r²SCAN leaves a force of 0.12 eV/Å on a relaxed atom.", "r²SCAN": 0.564, "PBEsol": 0.524, "LAK": 0.629, "PBEsol+SOC": 0.654}, {"member": "Σ25 (710)[001] symmetric tilt boundary, at 16.3°", "r²SCAN": 0.691, "PBEsol": 0.637, "LAK": 0.785, "PBEsol+SOC": 0.802}, {"member": "Σ37 (610)[001] symmetric tilt boundary, at 18.9°", "note": "In the transmission's longer slab r²SCAN leaves a force of 0.11 eV/Å on a relaxed atom.", "r²SCAN": 0.723, "PBEsol": 0.671, "LAK": 0.834, "PBEsol+SOC": 0.849}, {"member": "Σ13 (510)[001] symmetric tilt boundary, at 22.6°", "r²SCAN": 0.774, "PBEsol": 0.733, "LAK": 0.863, "PBEsol+SOC": 0.927}, {"member": "Σ89 (13 3 0)[001] symmetric tilt boundary, at 26.0°", "r²SCAN": 1.02, "PBEsol": 0.955, "LAK": 1.12, "PBEsol+SOC": 1.16}, {"member": "Σ17 (410)[001] symmetric tilt boundary, at 28.1°", "r²SCAN": 1.1, "PBEsol": 1.03, "LAK": 1.28, "PBEsol+SOC": 1.22}, {"member": "Σ65 (11 3 0)[001] symmetric tilt boundary, at 30.5°", "r²SCAN": 0.944, "PBEsol": 0.874, "LAK": 1.13, "PBEsol+SOC": 1.08}, {"member": "Σ5 (310)[001] symmetric tilt boundary, at 36.9°", "note": "In r²SCAN and PBEsol+SOC: the program didn't reach its target for the k-points.", "r²SCAN": 1.13, "PBEsol": 1.02, "LAK": 1.29, "PBEsol+SOC": 1.23}, {"member": "Σ29 (520)[001] symmetric tilt boundary, at 43.6°", "note": "In the transmission's longer slab r²SCAN leaves a force of 0.12 eV/Å on a relaxed atom.", "r²SCAN": 1.47, "PBEsol": 1.33, "LAK": 1.72, "PBEsol+SOC": 1.55}, {"member": "Σ29 (730)[001] symmetric tilt boundary, at 46.4°", "note": "In the transmission's longer slab r²SCAN leaves a force of 0.11 eV/Å on a relaxed atom.", "r²SCAN": 1.79, "PBEsol": 1.64, "LAK": 2.07, "PBEsol+SOC": 1.98}, {"member": "Σ73 (11 5 0)[001] symmetric tilt boundary, at 48.9°", "note": "In the transmission's longer slab r²SCAN leaves a force of 0.14 eV/Å on a relaxed atom.", "r²SCAN": 1.32, "PBEsol": 1.22, "LAK": 1.52, "PBEsol+SOC": 1.45}, {"member": "Σ5 (210)[001] symmetric tilt boundary, at 53.1°", "note": "In the transmission's longer slab r²SCAN leaves a force of 0.13 eV/Å on a relaxed atom.", "r²SCAN": 1.41, "PBEsol": 1.32, "LAK": 1.59, "PBEsol+SOC": 1.59}, {"member": "Σ53 (950)[001] symmetric tilt boundary, at 58.1°", "note": "In the transmission's longer slab r²SCAN leaves a force of 0.11 eV/Å on a relaxed atom.", "r²SCAN": 1.26, "PBEsol": 1.15, "LAK": 1.5, "PBEsol+SOC": 1.44}, {"member": "Σ17 (530)[001] symmetric tilt boundary, at 61.9°", "note": "In the transmission's longer slab r²SCAN leaves a force of 0.13 eV/Å on a relaxed atom.", "r²SCAN": 1.54, "PBEsol": 1.39, "LAK": 1.77, "PBEsol+SOC": 1.63}, {"member": "Σ85 (11 7 0)[001] symmetric tilt boundary, at 64.9°", "note": "In the transmission's longer slab r²SCAN leaves a force of 0.13 eV/Å on a relaxed atom.", "r²SCAN": 1.25, "PBEsol": 1.13, "LAK": 1.52, "PBEsol+SOC": 1.38}, {"member": "Σ13 (320)[001] symmetric tilt boundary, at 67.4°", "r²SCAN": 1.2, "PBEsol": 1.02, "LAK": 1.52, "PBEsol+SOC": 1.31}, {"member": "Σ37 (750)[001] symmetric tilt boundary, at 71.1°", "r²SCAN": 1.33, "PBEsol": 1.13, "LAK": 1.71, "PBEsol+SOC": 1.35}, {"member": "Σ25 (430)[001] symmetric tilt boundary, at 73.7°", "r²SCAN": 1.02, "PBEsol": 0.873, "LAK": 1.35, "PBEsol+SOC": 1.09}, {"member": "Σ65 (970)[001] symmetric tilt boundary, at 75.8°", "r²SCAN": 1.01, "PBEsol": 0.884, "LAK": 1.28, "PBEsol+SOC": 1.03}, {"member": "Σ41 (540)[001] symmetric tilt boundary, at 77.3°", "r²SCAN": 0.884, "PBEsol": 0.783, "LAK": 1.11, "PBEsol+SOC": 0.943}], "agreement": {"margin": 0.02, "all methods": {"on_each_member's_sign": {"agree": 22, "disagree": 0}, "on_each_pair's_order": {"agree": 203, "disagree": 10, "too_close_to_tell": 18}}, "PBEsol against r²SCAN": {"on_each_member's_sign": {"agree": 22, "disagree": 0}, "on_each_pair's_order": {"agree": 218, "disagree": 0, "too_close_to_tell": 13}, "mean_difference": -0.0988, "mean_absolute_difference_as_percent_of_the_mean_size": 9.3, "mean_absolute_difference_in_changes_between_members_as_percent_of_their_mean_size": 13.8}, "LAK against r²SCAN": {"on_each_member's_sign": {"agree": 22, "disagree": 0}, "on_each_pair's_order": {"agree": 211, "disagree": 3, "too_close_to_tell": 17}, "mean_difference": 0.195, "mean_absolute_difference_as_percent_of_the_mean_size": 18.4, "mean_absolute_difference_in_changes_between_members_as_percent_of_their_mean_size": 26.3}, "PBEsol+SOC against r²SCAN": {"on_each_member's_sign": {"agree": 22, "disagree": 0}, "on_each_pair's_order": {"agree": 218, "disagree": 4, "too_close_to_tell": 9}, "mean_difference": 0.109, "mean_absolute_difference_as_percent_of_the_mean_size": 10.3, "mean_absolute_difference_in_changes_between_members_as_percent_of_their_mean_size": 12.6}}}]}